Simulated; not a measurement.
{"material": "amorphous SiO₂/largely crystalline HfO₂ with an oxide layer of 75% Nb and 25% Lu", "family": "dipole layers between amorphous silica and largely crystalline hafnia", "design": {"dopant": "Lu", "codopant": "Nb", "share": 75}, "added_cations_1e14_per_cm2": {"Lu": 1.81, "Nb": 5.44}, "method": "Learned potentials made this structure. NEP89 quenched the two films, and PET-MAD relaxed them, and then, with every mass set to 25 u, melted the middle of the stack at 5000 K, held it at 3200 K for 4.5 ps, cooled it to 1400 K in 9 ps and then to 100 K, and relaxed it. r²SCAN at 500 eV (PAW, Γ point, dipole correction) then relaxed it for up to 12 steps, towards 0.12 eV/Å. Atoms tagged 0 stayed where the potentials put them, and those tagged 2 moved as one body. The undoped stacks' and crystalline oxides' values were calculated beforehand in the DFT code, with the same PAW files. A threshold shift is the vacuum step of a blank, which is the same stack with a layer of HfO₂, less this stack's.", "check_against_measurements": "This method missed its check: for six elements, differences between mean shifts were 0.32 V off, where 0.25 was allowed and predicting no change gives 0.44. That supports a large change's direction, and not its size. The other quantities are unchecked. No measured shift was compared for Lu. No measured shift was compared for Nb.", "limits": "There is no silicon channel, gate metal or fixed charge, and the layer was put at the interface by hand. The potentials have no explicit long-range electrostatics. PET-MAD's energies favour large dipoles more than r²SCAN's do, so it probably exaggerates differences between layers. The slab's free faces can set its gap. The melt's height is fixed by an assumed volume for each oxide, which the added thickness mostly repeats.", "note": "This is one small glass. Its step scatters from glass to glass by 0.6 to 1.2 V, depending on the layer, so only the mean of many is a prediction. A state's shares are as the DFT code divides it among the atoms, and another division would give other shares.", "zero_of_the_shifts": "The blank only adds HfO₂ to HfO₂, which should shift nothing, yet its vacuum step lies 0.26 ± 0.05 V from that of the stack with no layer, for an unknown cause. So the zero of these shifts is unsure by about that much, and those from the blank were mostly more negative than the measured ones. This layer's mean shift is negative from the blank and positive from the stack with no layer, so the calculation doesn't show which way it moves a threshold.", "threshold_shift_of_all_cells_V": {"mean": -0.07, "standard_error": 0.066, "cells": 128, "mean_from_the_stack_with_no_layer": 0.194}, "r2SCAN": {"vacuum_step_hafnia_less_silica_eV": -1.329, "slab_gap_eV": 2.848, "highest_filled_state_shares": {"O": 0.91, "Si": 0.03, "Hf": 0.01, "Nb": 0.01, "Lu": 0.04}, "lowest_empty_state_shares": {"O": 0.3, "Si": 0.01, "Hf": 0.03, "Nb": 0.66, "Lu": 0.0}, "threshold_shift_V": -0.298, "largest_force_left_eV_per_angstrom": 0.532, "dopants": {"Lu": {"effective_coordination_number": 4.61, "oxygen_bond_angstrom": 2.184, "share_of_its_oxygens_on_Si": 0.4, "share_of_its_oxygens_on_Hf": 0.2}, "Nb": {"effective_coordination_number": 4.77, "oxygen_bond_angstrom": 1.935, "share_of_its_oxygens_on_Si": 0.12, "share_of_its_oxygens_on_Hf": 0.58}}, "Si_O_Si_bridges": 44, "oxygens_on_one_Si": 8, "O_O_bonds": 0}, "structure_from_the_learned_potentials": {"cell_angstrom": [10.5, 10.5, 30.0], "elements": "O O O Si O Si Si Si O O O O O O Si O Si Si O O O O O O Si O Si O O Si Si Si O Si O O O Si Si O O O O O O O O Si O O O Si O Si O O O O O O Si O Si O Si O Si O Si O Si O O O O O O O Hf O O O O O O Hf Hf Hf O Hf O Hf O O Hf O O O O O O O O O O Hf O O Hf O O O O Hf O Hf Hf O O O O Hf O Hf O O Hf O O O Hf Hf O O Hf Hf Hf Hf O Hf Hf O O Hf O Nb O O O Nb O O Lu Nb O Lu O O Nb O O O O O O Nb O Nb O O", "tags": "10100011111111100111100011000101010111110011101110101110000000100111000011211211212212221111122212121121122211221111222221211221111121222221222111111111111111111111111111", "positions_angstrom": [[6.777, 5.922, 10.937], [4.009, 0.845, 6.006], [3.314, 5.998, 18.744], [4.506, 9.771, 6.121], [3.148, 3.468, 6.474], [2.521, 4.906, 7.07], [3.82, 4.736, 9.87], [8.91, 2.999, 9.519], [5.108, 10.305, 12.586], [9.581, 6.996, 12.107], [6.093, 4.133, 12.686], [1.549, 7.071, 12.833], [0.627, 5.066, 11.318], [0.204, 9.322, 12.561], [4.392, 8.893, 12.7], [4.399, 2.02, 8.366], [7.486, 9.611, 6.313], [4.594, 2.602, 9.836], [5.233, 3.857, 16.844], [1.332, 1.366, 14.781], [7.35, 0.751, 12.309], [7.993, 0.663, 6.171], [10.472, 0.589, 6.556], [8.596, 8.468, 5.898], [6.034, 0.36, 11.392], [5.22, 7.949, 11.698], [9.773, 7.464, 6.454], [3.448, 8.718, 5.41], [9.188, 4.302, 8.584], [1.513, 8.658, 13.279], [3.411, 1.947, 7.069], [9.341, 8.589, 12.027], [0.634, 7.739, 5.565], [10.36, 1.076, 15.296], [2.069, 1.305, 7.727], [10.39, 10.435, 16.511], [4.039, 6.032, 10.765], [7.886, 10.451, 13.663], [10.148, 3.9, 11.953], [7.548, 3.326, 10.354], [2.666, 6.396, 6.362], [0.243, 10.16, 8.951], [9.114, 8.908, 10.436], [3.176, 3.312, 10.38], [9.82, 2.355, 16.157], [9.349, 5.873, 6.381], [6.042, 9.9, 10.059], [0.593, 6.645, 11.591], [0.854, 7.612, 10.271], [8.902, 1.745, 8.45], [5.325, 1.703, 10.894], [9.834, 4.478, 7.095], [5.309, 4.065, 9.662], [7.197, 4.448, 11.506], [10.016, 2.84, 10.707], [1.863, 9.152, 7.25], [10.144, 7.732, 8.031], [6.03, 9.548, 5.54], [9.42, 3.087, 6.29], [0.948, 4.583, 7.244], [9.185, 1.55, 6.849], [3.348, 5.159, 8.427], [5.471, 6.815, 10.596], [7.209, 9.273, 7.875], [2.166, 7.961, 6.136], [6.97, 10.122, 15.004], [10.355, 8.612, 9.398], [7.177, 3.294, 15.174], [1.078, 0.036, 7.612], [4.611, 9.432, 7.719], [5.838, 8.989, 8.673], [5.655, 7.423, 9.062], [0.563, 2.447, 18.81], [6.189, 5.984, 15.344], [1.641, 4.297, 24.538], [8.157, 7.88, 20.658], [5.675, 7.838, 20.849], [4.08, 0.788, 24.587], [9.702, 0.901, 18.371], [8.745, 2.218, 19.63], [1.676, 2.551, 22.581], [5.688, 4.292, 20.873], [1.64, 0.797, 24.534], [6.893, 7.792, 24.538], [0.548, 9.806, 18.81], [5.518, 4.292, 23.064], [0.269, 4.294, 23.062], [8.186, 6.04, 24.162], [8.857, 6.128, 19.076], [7.065, 2.658, 20.572], [6.132, 0.85, 20.985], [1.934, 5.89, 20.385], [0.456, 7.618, 17.595], [4.083, 4.29, 24.588], [5.517, 0.79, 23.065], [9.33, 0.793, 24.59], [1.513, 8.902, 14.858], [1.678, 9.542, 22.58], [8.245, 4.374, 20.765], [9.333, 4.292, 24.588], [10.466, 5.523, 15.847], [0.443, 7.779, 20.689], [9.649, 2.545, 22.772], [8.145, 8.978, 13.018], [2.269, 4.212, 16.58], [8.184, 9.54, 24.163], [9.654, 9.545, 22.774], [4.401, 2.54, 22.775], [6.946, 9.553, 20.489], [3.425, 2.413, 18.603], [6.928, 6.043, 22.579], [9.652, 6.043, 22.769], [7.755, 0.947, 17.377], [4.568, 4.276, 19.028], [3.13, 0.598, 20.24], [9.642, 4.162, 19.293], [8.183, 2.542, 24.165], [4.402, 9.539, 22.772], [6.929, 9.537, 22.581], [6.892, 4.294, 24.535], [1.642, 7.791, 24.532], [1.535, 9.132, 16.849], [1.678, 6.039, 22.576], [9.549, 8.093, 19.117], [0.494, 4.234, 20.926], [4.403, 6.04, 22.772], [0.266, 0.796, 23.065], [5.813, 6.036, 18.946], [0.69, 0.768, 20.995], [6.024, 2.743, 18.885], [1.806, 9.487, 20.419], [1.871, 2.378, 20.347], [9.334, 7.79, 24.584], [8.671, 10.051, 19.575], [0.269, 7.791, 23.06], [5.521, 7.79, 23.065], [2.933, 6.039, 24.16], [2.932, 2.542, 24.163], [4.082, 7.789, 24.588], [7.219, 6.097, 20.419], [2.934, 9.539, 24.162], [6.926, 2.541, 22.582], [6.889, 0.791, 24.535], [4.488, 7.688, 19.142], [3.939, 5.391, 14.528], [4.622, 6.948, 15.465], [7.972, 8.708, 17.53], [0.072, 3.441, 13.408], [2.836, 9.218, 12.52], [6.858, 2.778, 17.057], [5.592, 9.682, 18.913], [5.265, 8.222, 16.907], [9.313, 4.006, 14.959], [1.418, 5.784, 16.914], [5.294, 0.906, 17.021], [2.809, 2.318, 15.84], [2.681, 0.453, 16.987], [8.209, 3.856, 17.639], [3.968, 0.553, 18.367], [9.213, 0.704, 14.178], [2.78, 7.132, 16.362], [4.611, 8.258, 14.175], [0.824, 5.31, 18.72], [4.4, 2.676, 14.514], [3.038, 4.158, 20.469], [6.652, 9.739, 16.867], [3.006, 7.706, 20.605], [5.434, 4.152, 14.493], [8.62, 4.504, 12.325], [3.044, 9.141, 18.528]]}, "structure_after_r2SCAN": {"cell_angstrom": [10.5, 10.5, 30.0], "elements": "O O O Si O Si Si Si O O O O O O Si O Si Si O O O O O O Si O Si O O Si Si Si O Si O O O Si Si O O O O O O O O Si O O O Si O Si O O O O O O Si O Si O Si O Si O Si O Si O O O O O O O Hf O O O O O O Hf Hf Hf O Hf O Hf O O Hf O O O O O O O O O O Hf O O Hf O O O O Hf O Hf Hf O O O O Hf O Hf O O Hf O O O Hf Hf O O Hf Hf Hf Hf O Hf Hf O O Hf O Nb O O O Nb O O Lu Nb O Lu O O Nb O O O O O O Nb O Nb O O", "tags": "10100011111111100111100011000101010111110011101110101110000000100111000011211211212212221111122212121121122211221111222221211221111121222221222111111111111111111111111111", "positions_angstrom": [[6.954, 5.906, 10.921], [4.009, 0.845, 6.006], [3.618, 5.96, 18.371], [4.506, 9.771, 6.121], [3.148, 3.468, 6.474], [2.521, 4.906, 7.07], [3.926, 4.787, 9.845], [8.968, 2.982, 9.504], [4.988, 10.373, 12.437], [9.639, 6.844, 11.922], [6.228, 4.089, 12.603], [1.615, 6.933, 12.647], [0.73, 5.0, 11.051], [0.216, 9.162, 12.441], [4.419, 8.889, 12.506], [4.399, 2.02, 8.366], [7.486, 9.611, 6.313], [4.681, 2.666, 9.789], [5.568, 3.851, 16.431], [1.339, 0.853, 14.047], [7.366, 0.586, 12.15], [7.993, 0.663, 6.171], [10.472, 0.589, 6.556], [8.596, 8.468, 5.898], [6.001, 0.382, 11.301], [5.472, 7.968, 11.682], [9.773, 7.464, 6.454], [3.448, 8.718, 5.41], [9.188, 4.302, 8.584], [1.614, 8.543, 13.009], [3.411, 1.947, 7.069], [9.356, 8.43, 11.921], [0.634, 7.739, 5.565], [10.495, 0.786, 14.857], [2.069, 1.305, 7.727], [10.56, 10.25, 16.146], [4.196, 6.042, 10.784], [7.871, 10.278, 13.474], [10.387, 3.821, 11.826], [7.646, 3.32, 10.374], [2.666, 6.396, 6.362], [0.243, 10.16, 8.951], [9.099, 8.822, 10.36], [3.31, 3.382, 10.42], [10.387, 2.2, 15.692], [9.349, 5.873, 6.381], [5.972, 9.935, 9.991], [0.663, 6.561, 11.4], [0.925, 7.614, 10.162], [8.902, 1.745, 8.45], [5.458, 1.799, 10.835], [9.834, 4.478, 7.095], [5.391, 4.114, 9.511], [7.382, 4.438, 11.531], [10.126, 2.747, 10.628], [1.863, 9.152, 7.25], [10.144, 7.732, 8.031], [6.03, 9.548, 5.54], [9.42, 3.087, 6.29], [0.948, 4.583, 7.244], [9.185, 1.55, 6.849], [3.348, 5.159, 8.427], [5.635, 6.803, 10.595], [7.209, 9.273, 7.875], [2.166, 7.961, 6.136], [6.917, 9.983, 14.766], [10.374, 8.612, 9.364], [7.355, 3.084, 14.837], [1.078, 0.036, 7.612], [4.611, 9.432, 7.719], [5.838, 8.989, 8.673], [5.655, 7.423, 9.062], [0.862, 2.41, 18.425], [6.412, 6.011, 14.816], [1.948, 4.26, 24.122], [8.452, 7.825, 20.262], [5.97, 7.805, 20.433], [4.387, 0.751, 24.172], [10.034, 0.848, 17.975], [9.001, 2.189, 19.144], [1.983, 2.514, 22.165], [5.991, 4.25, 20.48], [1.947, 0.76, 24.118], [7.2, 7.755, 24.123], [0.846, 9.768, 18.42], [5.825, 4.254, 22.649], [0.576, 4.257, 22.646], [8.493, 6.003, 23.746], [9.126, 6.064, 18.661], [7.366, 2.62, 20.161], [6.446, 0.816, 20.556], [2.217, 5.88, 19.975], [0.705, 7.567, 17.231], [4.39, 4.253, 24.173], [5.824, 0.752, 22.65], [9.637, 0.756, 24.174], [1.749, 8.746, 14.572], [1.985, 9.505, 22.164], [8.546, 4.32, 20.349], [9.64, 4.255, 24.172], [10.672, 5.527, 15.454], [0.736, 7.74, 20.294], [9.956, 2.508, 22.356], [8.161, 8.782, 12.915], [2.394, 4.113, 16.198], [8.491, 9.503, 23.748], [9.961, 9.508, 22.359], [4.708, 2.503, 22.359], [7.248, 9.508, 20.088], [3.731, 2.446, 18.305], [7.235, 6.006, 22.163], [9.959, 6.006, 22.353], [8.083, 0.86, 16.937], [4.836, 4.272, 18.674], [3.394, 0.571, 19.795], [9.945, 4.122, 18.891], [8.49, 2.505, 23.749], [4.709, 9.502, 22.356], [7.236, 9.5, 22.166], [7.199, 4.257, 24.119], [1.949, 7.754, 24.116], [1.81, 9.055, 16.51], [1.986, 6.002, 22.16], [9.834, 8.041, 18.732], [0.787, 4.201, 20.512], [4.71, 6.003, 22.356], [0.574, 0.759, 22.649], [6.109, 6.005, 18.547], [0.976, 0.74, 20.586], [6.359, 2.826, 18.462], [2.104, 9.479, 20.021], [2.177, 2.367, 19.956], [9.641, 7.753, 24.169], [8.968, 10.021, 19.186], [0.576, 7.754, 22.644], [5.828, 7.752, 22.649], [3.24, 6.002, 23.745], [3.239, 2.505, 23.748], [4.389, 7.752, 24.173], [7.515, 6.05, 20.009], [3.241, 9.502, 23.747], [7.233, 2.504, 22.166], [7.196, 0.754, 24.119], [4.783, 7.669, 18.716], [4.076, 5.316, 14.428], [4.883, 6.925, 15.161], [8.244, 8.608, 17.191], [0.496, 3.427, 13.243], [2.872, 9.049, 12.104], [7.194, 2.666, 16.688], [5.892, 9.65, 18.514], [5.518, 8.096, 16.626], [9.501, 3.939, 14.716], [1.649, 5.735, 16.495], [5.594, 0.914, 16.711], [2.435, 2.294, 15.052], [2.811, 0.612, 16.503], [8.66, 3.742, 17.047], [4.13, 0.623, 17.857], [9.155, 0.585, 13.982], [3.014, 7.097, 16.087], [4.539, 8.322, 14.011], [1.11, 5.28, 18.326], [4.35, 2.612, 14.219], [3.329, 4.164, 20.122], [6.901, 9.667, 16.639], [3.291, 7.719, 20.155], [5.474, 4.025, 14.384], [8.846, 4.369, 12.344], [3.342, 9.182, 18.052]]}, "run_times": ["melt and quench of 2 cells with the learned potential PET-MAD, 64 runs (170 atoms): 2,197 to 5,024 s each on 4 vCPUs (AMD EPYC, Intel Xeon).", "r²SCAN relaxation, 128 runs (170 atoms): 110 to 1,292 s each on 16 vCPUs (AMD EPYC, Intel Xeon).", "HSE06 single point, 4 runs (170 atoms): 473 to 808 s each on 16 vCPUs (AMD EPYC, Intel Xeon)."]}